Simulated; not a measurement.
{"formula": "Ca2Ni2Ir", "space_group": "C2/c", "property": "plasma frequency and Fermi velocity", "method": {"name": "r²SCAN", "program": "The DFT code and BoltzTraP2 26.3.1", "known_error": "In our tests on 28 metals, its plasma frequencies missed the measured ones by 13% in the median and were mostly too high, most of all in the magnets Fe and FeSn, at 1.7 and 2.6 times the measured."}, "notes": ["BoltzTraP2 interpolated the bands from 865 irreducible k-points. The sums over the Fermi surface are at 300 K, without spin–orbit coupling. The plasma frequency is Drude's, unscreened. All electrons are taken to have one mean free path λ, which isn't calculated. Correlations that make electrons heavier are left out."], "structure": {"cell": {"a": 8.856, "b": 5.405, "c": 8.044, "beta": 100.92}, "sites": [["Ca", "8f", 0.1525, 0.1138, 0.1563], ["Ni", "8f", 0.1161, 0.3828, 0.5016], ["Ir", "4e", 0, 0.6022, 0.25]], "relaxed_in": "r²SCAN", "starting_structure": "a calculated one from the Alexandria database"}, "values": {"plasma_frequency_eV": 2.59, "rms_fermi_velocity_1e5_m_per_s": 2.83, "resistivity_times_mean_free_path_1e-16_ohm_m2": 22.7, "lowest_plasma_frequency_eV": 2.18, "highest_plasma_frequency_eV": 3.13, "resistivity_times_mean_free_path_along_best_axis_1e-16_ohm_m2": 16.7, "resistivity_times_mean_free_path_along_worst_axis_1e-16_ohm_m2": 32.9}, "ground_state": {"method": "r²SCAN", "program": "dft", "energy_above_hull_meV_per_atom": 69, "magnetic_order": "none"}, "notes_on_the_results": {"notes": ["The plasma frequency is 3.13 eV at 11° from a, 2.35 at 11° from the normal to the ab plane and 2.18 along b, with a root mean square of 2.59. On their own k-mesh, these sums have 0.60 states per eV and atom at the Fermi level.", "The resistivity times λ is 16.7 × 10⁻¹⁶ Ω m² at 16° from [10−1], 23.9 at 21° from [101] and 32.9 along b, with a harmonic mean of 22.7."]}, "run_times": {"this_property": ["r²SCAN single point with band energies, 5 runs (10 atoms, 256 k-points): from 13 s (bands at 115 k-points) to 24 s (bands at 320 k-points) on 16 vCPUs (AMD EPYC), summing to 98 s.", "BoltzTraP2, band interpolation and Boltzmann transport, 3 runs (10 atoms, 6 bands): from 3 s (115 irreducible k-points) to 4 s (865 irreducible k-points) on 4 vCPUs (AMD EPYC), summing to 10 s.", "Together these used 27 vCPU-minutes."]}}